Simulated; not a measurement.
{"formula": "Y2ZnS4", "space_group": "Pnma", "property": "point defect", "of": {"defect": "Zn on Y's site", "site": ["Y", "4a", 0, 0, 0]}, "method": {"name": "HSE06 supercell at one k-point, with the atoms held where r²SCAN left them after a search in PBEsol, and corrected for its size", "program": "VASP 6.6.1, with our DFT code for the band gap and the permittivities, and pydefect 0.10.1 for the correction", "known_error": "This sort of defect wasn't checked systematically, but donors' levels deeper than 0.1 eV were 0.3 eV from measured ones on average, and anion vacancies' 0.5 eV; it binds localised holes less deeply than our study in r²SCAN, by up to 2 eV in the widest gaps."}, "notes": ["VASP then ran HSE06 on six of the defect's structures and on the perfect cell, with the atoms held. Those are the states that were stable in r²SCAN or might become so, and the hybrid hasn't tested any other charge. The valence-band top is the perfect cell's highest level, moved by r²SCAN's step from its k-point to the true top, and the gap of 3.4 eV is HSE06's by our DFT code.", "The remaining notes are on the crystal's structure and ground state.", "The gap in r²SCAN is typically 20 to 30% too narrow, by our tests."], "caution": "Some of these results are doubtful; see the notes after them.", "structure": {"cell": {"a": 13.518, "b": 7.892, "c": 6.306}, "sites": [["Y", "4a", 0, 0, 0], ["Y", "4c", 0.2336, 0.25, 0.4947], ["Zn", "4c", 0.4081, 0.25, 0.912], ["S", "4c", 0.0687, 0.25, 0.7414], ["S", "4c", 0.4096, 0.25, 0.2738], ["S", "8d", 0.1679, 0.5158, 0.2463]], "relaxed_in": "r²SCAN", "starting_structure": "a calculated one from the Materials Project"}, "values": {"stable_charges": null, "transition_levels": null}, "ground_state": {"method": "r²SCAN", "program": "our DFT code", "energy_above_hull_meV_per_atom": 17, "magnetic_order": "none"}, "notes_on_the_results": {"notes": ["Charges from +3 to −1 were calculated, in a supercell of 56 atoms whose images lie 10.1 Å apart. There, at one mean-value k-point, away from Γ, VASP relaxed 19 defect structures with PBEsol, and then, with r²SCAN, the best at each charge that the defect held. A relaxation stops, often at its first step in the second functional, once it is predicted to gain under 4 meV more in the first or 8 meV in the second, and that gain is counted. One that runs out of steps may have up to 50 meV left. The size correction (after Kumagai and Oba) uses a static permittivity of 11.8 to 14.0 by axis. Of two sites it is on the one that is lowest at a charge of −1, by 0.24 eV in PBEsol. Its other charges were started only there, and on another site its levels may differ.", "Its levels in HSE06 aren't settled, since not every run finished soundly.", "Counting from the valence-band top, the study from r²SCAN's energies, in the same gap, has (+3/0) at 0.58 eV; (0/−1) at 0.72 eV. That study's energy at a charge of 0 isn't plain r²SCAN's, whose self-interaction tends to spread a carrier. The trapped hole's energy is taken from its orbital, as calculated in the same structure without that carrier.", "These further numbers aren't settled. By HSE06's own states, at +3, +2, +1, 0 and −1, the metastable (0/−1) lies 0.46 eV above the valence-band top, and (+3/−1) lies 0.69 eV above the valence-band top.", "The remaining notes are on the crystal's structure and ground state.", "Learned potentials relaxed some other structures of this formula and put them higher, and DFT didn't calculate them, so one may still be lower."]}, "run_times": {"this_property": ["Our DFT code, r²SCAN single point (28 atoms, 18 k-points): 12 s on 4 vCPUs (AMD EPYC 9R45).", "Our DFT code, HSE06 single point (28 atoms, 18 k-points): 1.9 min on 32 vCPUs (AMD EPYC).", "Our DFT code, r²SCAN single point with band energies (28 atoms, 32 k-points, bands at 4 k-points): 35 s on 4 vCPUs (Intel Xeon 6975P-C).", "Our DFT code, r²SCAN DFPT Γ-point phonons, permittivity and Born charges with their ground state (28 atoms, 24 k-points, further k-points of its own for the field's response): 6.5 min on 16 vCPUs (AMD EPYC).", "pydefect, finite-size charge corrections, 33 runs: 2 to 4 s each on 4 vCPUs, summing to 78 s.", "Its runs, timed or not, include those on the perfect crystal, and the semilocal search for the defect's structures."]}}